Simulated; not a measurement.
{"formula": "La3Pd6Al2", "space_group": "Im-3m", "property": "electric field gradients and quadrupole couplings", "method": {"name": "r²SCAN", "program": "our DFT code", "known_error": "In our tests on 74 crystals, none a known magnet or with a U, 83 quadrupole couplings lay typically 10% from the measured ones, but small ones can be far off, and in four salts with nearly degenerate d orbitals Fe's Mössbauer splittings were mostly 1.6 to 3 times too large."}, "notes": ["The gradients are for atoms at rest. Vzz is the tensor's principal value of largest size. A coupling is the size of eQVzz/h, for the isotope's tabulated quadrupole moment Q (Stone, IAEA, INDC(NDS)-0833, 2021).", "The gradient at Pd is what is left of large parts that cancel. In our repeats of gradients over 0.3 × 10²¹ V/m² that passed our other checks, our DFT code's and VASP's sizes differed by over a quarter at 3 of 36 sites of Pd and 12 of 55 of Pt.", "The gradients are those of the magnetic state, whose order, uneven filling of the orbitals or slight distortion can give a site a gradient or an asymmetry that the structure's symmetry forbids. Where it makes a site's atoms differ, the largest is given. An NQR line leaves out the hyperfine field of that order, which would split it."], "caution": "Some of these results are doubtful; see the notes after them.", "structure": {"cell": {"a": 9.677}, "sites": [["La", "12e", 0.2957, 0, 0], ["Pd", "24h", 0, 0.3257, 0.3257], ["Al", "8c", 0.25, 0.25, 0.25]], "relaxed_in": "r²SCAN", "starting_structure": "a calculated one from the Alexandria database"}, "values": {"sites": {"La": {"Vzz_1e21_V_per_m2": 14.6, "asymmetry": 0.0, "isotope": "139La", "quadrupole_coupling_size_MHz": 72.5, "highest_NQR_line_MHz": 15.5}, "Pd": {"Vzz_1e21_V_per_m2": 11.0, "asymmetry": 0.68, "isotope": "105Pd", "quadrupole_coupling_size_MHz": 176, "highest_NQR_line_MHz": 49.0}, "Al": {"Vzz_1e21_V_per_m2": 1.51, "asymmetry": 0.0, "Vzz_axis": "along ⟨111⟩", "isotope": "27Al", "quadrupole_coupling_size_MHz": 5.36, "highest_NQR_line_MHz": 1.61}}}, "ground_state": {"method": "r²SCAN", "program": "our DFT code", "energy_above_hull_meV_per_atom": 35, "magnetic_order": "ferromagnetic"}, "notes_on_the_results": {"notes": ["Among the atoms of Al, Vzz lies along 4 different directions.", "By Löwdin's projections, Al's p orbital along the axis of Vzz holds 0.74 electrons, and the two across it 0.76 each on average. These counts move charge from anions to cations, so they compare only between sites with like neighbours, and to about 0.03 electron. In our tests an imbalance of under 0.2 electron followed the gradient poorly.", "At La and Pd, a coarser mesh of k-points may change the gradient by up to a quarter, or by 0.04 × 10²¹ V/m² where it is small.", "The remaining notes are on the crystal's structure and ground state.", "DFT often gives a metal weak moments that the real one lacks, so this one's may not be real."]}, "run_times": {"this_property": ["Our DFT code, r²SCAN single point with electric field gradients, 2 runs (22 atoms, spin-polarised): 65 s (6×6×6 k-mesh) and 1.7 min (8×8×8 k-mesh) on 16 vCPUs (Intel Xeon).", "Our DFT code, r²SCAN single point (22 atoms, 6×6×6 k-mesh, spin-polarised): 33 s on 16 vCPUs (AMD EPYC).", "Together these used 54 vCPU-minutes."]}}